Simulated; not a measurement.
{"material": "amorphous Al₈₀Y₂₀ oxide", "family": "silicate glasses and oxynitrides", "design": {"base": "Al", "second": "Y", "second_percent": 20, "third": null, "third_percent": 0, "fourth": null, "fourth_percent": 0, "nitrogen": 0}, "nominal_atomic_percent": {"Al": 32.0, "O": 60.0, "Y": 8.0}, "method": "The learned potential PET-MAD-S 1.6 cooled 6 melts of about 100 atoms (starting temperature 3400 to 3900 K) at 75 to 85 K/ps, with its pressure corrected to DFT's, to 45% of their starting temperature, and then to 300 K in a few ps. r²SCAN+rVV10 then relaxed each glass's atoms and volume at 0 K. Springs kept the hot anions from pairing. So fast a quench leaves more disorder than a real glass has, and the composition may really crystallise or unmix. VASP then calculated the cells in r²SCAN+rVV10 at one k-point, without spin. A cell counts as relaxed if no force is over 0.15 eV/Å. A learned potential proposes how the ions follow a strain or a field, and directions in which it slides are pinned. That can leave one cell's modulus a fifth too high. The moduli are Voigt's averages, an upper bound. Neighbours are counted within 1.32 times the cation's usual distance to its three nearest anions, and their means are over the cations. The mean bond length averages each kind of bond's median. The formation energy is from the elements' crystals and molecules, whose runs had their own cutoff and k-meshes, with no correction. The electrons' responses are plain r²SCAN's. The spectrum is of independent electrons on a finer mesh, with the empty bands raised by HSE06's shift. Tauc's line is fitted where α is 30,000 to 200,000 per cm, and no gap is given where it ends well below the cells' lowest transitions. The index is at 633 nm, from ε∞ in a finite field, with that spectrum's dispersion.", "check_against_measurements": {"summary": "Against measurements on dense films and bulk glasses of oxides and oxynitrides, this method's mean error, and its root-mean-square error in a change, were: density 1% low and 5% (45 cases); Young's modulus 18% low and 21% (29 cases); index 1% high and 3% (34 cases); dielectric constant κ 3% low and 37% (76 cases); Tauc gap 13% low and 23% (31 cases, and 1 with no value). Over amorphous materials of all sorts, they were 1% high and 2% for 50 bond lengths, and 1% high and 13% for 53 coordination numbers. No formation energy or thermal conductivity was compared.", "properties": {"density": {"bar": "met", "least_change_taken_as_resolved": "12%"}, "Young's modulus": {"bar": "missed, with an error in a change of 21% (23% among films), against a bar of 11% and 64% for predicting no change", "least_change_taken_as_resolved": "26%"}, "refractive index": {"bar": "missed, with an error in a change of 4.1% among films, against a bar of 3.5% and 19% for predicting no change", "least_change_taken_as_resolved": "7%"}, "dielectric constant κ": {"bar": "missed, with an error in a change of 37% (45% among films), against a bar of 15% and 90% for predicting no change", "least_change_taken_as_resolved": "57%"}, "Tauc gap": {"bar": "missed, with an error in a change of 23%, against a bar of 9% and 39% for predicting no change", "least_change_taken_as_resolved": "26%"}, "mean bond length": {"bar": "missed, with an error in a change of 2.7% among films, against a bar of 2% and 22% for predicting no change", "least_change_taken_as_resolved": "4%"}, "mean coordination number": {"bar": "missed, with an error in a change of 13% (15% among films), against a bar of 10% and 69% for predicting no change", "least_change_taken_as_resolved": "17%"}}}, "density_g_per_cm3": {"mean": 3.6, "standard_error": 0.042, "cells": 6}, "youngs_modulus_gpa": {"mean": 127.582, "standard_error": 5.846, "cells": 6}, "refractive_index": {"mean": 1.73, "standard_error": 0.008, "cells": 4}, "static_dielectric_constant": {"mean": 9.717, "standard_error": 0.292, "cells": 4}, "tauc_gap_ev": {"mean": 5.669, "standard_error": 0.06, "cells": 4}, "mean_coordination": {"mean": 4.846, "standard_error": 0.047, "cells": 6}, "mean_bond_length_angstrom": {"mean": 1.942, "standard_error": 0.007, "cells": 6}, "formation_energy_ev_per_atom": {"mean": -3.35, "standard_error": 0.008, "cells": 6}, "reuss_lower_bound_on_youngs_modulus_gpa": 106.483, "neighbours": {"Al": {"O": {"number": 4.375, "median_distance_angstrom": 1.792}}, "O": {"Al": {"number": 2.333, "median_distance_angstrom": 1.792}, "Y": {"number": 0.897, "median_distance_angstrom": 2.331}}, "Y": {"O": {"number": 6.729, "median_distance_angstrom": 2.331}}}, "spectrum": {"note": "Near and below the gap it includes the defect states that so fast a quench leaves.", "photon_energy_ev": [4.7, 5.2, 5.7, 6.2, 6.7, 7.2, 7.7, 8.2, 8.7], "epsilon_2": [0.001, 0.005, 0.042, 0.107, 0.273, 0.591, 1.055, 1.571, 2.086]}, "notes_on_the_results": {"remarks": ["HSE06's highest filled and lowest empty levels at Γ, which may be a defect's, lie 5.36, 5.04, 5.09, 4.80 eV apart in the cells. It puts the six levels on each side of the gap 1.16 eV further apart, on average, than r²SCAN does.", "Tauc's line is fitted to the cells' mean r²SCAN spectrum of independent electrons, raised by that much, where α is 30,000 to 200,000 cm⁻¹. α first reaches 10,000 cm⁻¹ at 5.85 eV and 100,000 cm⁻¹ at 7.20 eV.", "The cells' own indices are 1.708, 1.746, 1.736, 1.730, and those cells' mean density is 3.548 g/cm³."]}, "run_times": ["melt and quench on the learned potential PET-MAD-S 1.6, 4 runs (100 atoms): 3,177 to 3,321 s each on 4 vCPUs (Intel Xeon).", "r²SCAN+rVV10 relaxation in VASP, 6 runs (100 atoms): 208 to 643 s each on 16 vCPUs (AMD EPYC, Intel Xeon).", "r²SCAN response to a field in VASP, 4 runs (100 atoms): 685 to 1,475 s each on 16 vCPUs (AMD EPYC, Intel Xeon).", "r²SCAN+rVV10 force constants in VASP, 4 runs (100 atoms): 391 to 611 s each on 16 vCPUs (AMD EPYC, Intel Xeon).", "r²SCAN+rVV10 elastic constants in VASP, 6 runs (100 atoms): 559 to 1,022 s each on 16 vCPUs (AMD EPYC, Intel Xeon).", "HSE06 levels in VASP, 4 runs (100 atoms): 124 to 219 s each on 16 vCPUs (AMD EPYC).", "r²SCAN optical spectrum in VASP, 4 runs (100 atoms): 407 to 568 s each on 16 vCPUs (AMD EPYC, Intel Xeon).", "melt and quench on the learned potential PET-MAD-S 1.6 (with VASP's single points, to correct its pressure), 2 runs (100 atoms): 5,497 to 6,257 s each on 4 vCPUs (AMD EPYC)."]}